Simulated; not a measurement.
{"formula": "C7H10N2O6", "space_group": "P2_1", "property": "electric field gradients and quadrupole couplings", "method": {"name": "r²SCAN+rVV10", "program": "dft", "known_error": "In our tests on 74 crystals, 83 quadrupole couplings of various elements lay typically 10% from the measured ones, and within 25% four times in five, though small ones can be far off."}, "notes": ["The gradients are for atoms at rest. Vzz is the tensor's principal value of largest size. A coupling is the size of eQVzz/h, for the isotope's tabulated quadrupole moment Q (Stone, IAEA, INDC(NDS)-0833, 2021). A site's number counts its element's sites in the structure's order.", "Our tests had no ²H, and no ¹⁴N in a molecule. Where water or a CH₃, NH₃ or NH₄ group turns, a measured coupling is an average, and can be far smaller.", "The remaining notes are on the crystal's structure and ground state.", "In a crystal of molecules, the gap in r²SCAN+rVV10 was typically 35 to 45% narrower than by G₀W₀ in our tests."], "caution": "Some of these results are doubtful; see the notes after them.", "structure": {"cell": {"a": 7.554, "b": 6.656, "c": 8.882, "beta": 102.47}, "sites": [["C", "2a", 0.0229, 0, 0.2094], ["C", "2a", 0.0697, 0.3015, 0.7632], ["C", "2a", 0.2009, 0.9551, 0.161], ["C", "2a", 0.2492, 0.3492, 0.7209], ["C", "2a", 0.317, 0.8628, 0.673], ["C", "2a", 0.4108, 0.4808, 0.33], ["C", "2a", 0.4319, 0.4846, 0.1818], ["H", "2a", 0.0201, 0.1749, 0.561], ["H", "2a", 0.0644, 0.5794, 0.887], ["H", "2a", 0.0962, 0.2169, 0.8719], ["H", "2a", 0.1744, 0.1603, 0.3711], ["H", "2a", 0.1811, 0.8044, 0.6376], ["H", "2a", 0.2976, 0.5247, 0.378], ["H", "2a", 0.3374, 0.8947, 0.9111], ["H", "2a", 0.3427, 0.5346, 0.0776], ["H", "2a", 0.4019, 0.8962, 0.4649], ["H", "2a", 0.489, 0.4585, 0.7951], ["O", "2a", 0.0485, 0.1184, 0.3445], ["O", "2a", 0.0419, 0.6894, 0.3541], ["O", "2a", 0.1913, 0.881, 0.0307], ["O", "2a", 0.2744, 0.3149, 0.5921], ["O", "2a", 0.3451, -0.0008, 0.2585], ["O", "2a", 0.3688, 0.4312, 0.8327], ["N", "2a", 0.3981, 0.9104, 0.817], ["N", "2a", 0.4319, 0.9028, 0.5827]], "relaxed_in": "r²SCAN+rVV10", "starting_structure": "a measured one from the Crystallography Open Database"}, "values": {"sites": {"C1": {"Vzz_1e21_V_per_m2": 3.41, "asymmetry": 0.32}, "C2": {"Vzz_1e21_V_per_m2": 3.03, "asymmetry": 0.36}, "C3": {"Vzz_1e21_V_per_m2": 3.9, "asymmetry": 0.38}, "C4": {"Vzz_1e21_V_per_m2": 3.84, "asymmetry": 0.73}, "C5": {"Vzz_1e21_V_per_m2": -2.26, "asymmetry": 0.15}, "C6": {"Vzz_1e21_V_per_m2": -2.91, "asymmetry": 0.24}, "C7": {"Vzz_1e21_V_per_m2": -2.76, "asymmetry": 0.3}, "H1": {"Vzz_1e21_V_per_m2": 3.76, "asymmetry": 0.14, "isotope": "2H", "quadrupole_coupling_size_MHz": 0.26, "highest_NQR_line_MHz": 0.204}, "H2": {"Vzz_1e21_V_per_m2": 2.56, "asymmetry": 0.05, "isotope": "2H", "quadrupole_coupling_size_MHz": 0.177, "highest_NQR_line_MHz": 0.135}, "H3": {"Vzz_1e21_V_per_m2": 2.57, "asymmetry": 0.06, "isotope": "2H", "quadrupole_coupling_size_MHz": 0.178, "highest_NQR_line_MHz": 0.136}, "H4": {"Vzz_1e21_V_per_m2": 3.97, "asymmetry": 0.13, "isotope": "2H", "quadrupole_coupling_size_MHz": 0.274, "highest_NQR_line_MHz": 0.215}, "H5": {"Vzz_1e21_V_per_m2": 2.72, "asymmetry": 0.09, "isotope": "2H", "quadrupole_coupling_size_MHz": 0.188, "highest_NQR_line_MHz": 0.145}, "H6": {"Vzz_1e21_V_per_m2": 2.84, "asymmetry": 0.07, "isotope": "2H", "quadrupole_coupling_size_MHz": 0.196, "highest_NQR_line_MHz": 0.15}, "H7": {"Vzz_1e21_V_per_m2": 2.34, "asymmetry": 0.16, "isotope": "2H", "quadrupole_coupling_size_MHz": 0.162, "highest_NQR_line_MHz": 0.128}, "H8": {"Vzz_1e21_V_per_m2": 2.96, "asymmetry": 0.08, "isotope": "2H", "quadrupole_coupling_size_MHz": 0.205, "highest_NQR_line_MHz": 0.158}, "H9": {"Vzz_1e21_V_per_m2": 3.02, "asymmetry": 0.14, "isotope": "2H", "quadrupole_coupling_size_MHz": 0.209, "highest_NQR_line_MHz": 0.164}, "H10": {"Vzz_1e21_V_per_m2": 1.45, "asymmetry": 0.2, "isotope": "2H", "quadrupole_coupling_size_MHz": 0.1, "highest_NQR_line_MHz": 0.08}, "O1": {"Vzz_1e21_V_per_m2": -16.9, "asymmetry": 0.91, "isotope": "17O", "quadrupole_coupling_size_MHz": 10.5, "highest_NQR_line_MHz": 2.81}, "O2": {"Vzz_1e21_V_per_m2": -16.7, "asymmetry": 0.99, "isotope": "17O", "quadrupole_coupling_size_MHz": 10.3, "highest_NQR_line_MHz": 2.74}, "O3": {"Vzz_1e21_V_per_m2": -12.9, "asymmetry": 0.47, "isotope": "17O", "quadrupole_coupling_size_MHz": 7.98, "highest_NQR_line_MHz": 2.3}, "O4": {"Vzz_1e21_V_per_m2": -14.1, "asymmetry": 0.11, "isotope": "17O", "quadrupole_coupling_size_MHz": 8.7, "highest_NQR_line_MHz": 2.61}, "O5": {"Vzz_1e21_V_per_m2": -10.3, "asymmetry": 0.87, "isotope": "17O", "quadrupole_coupling_size_MHz": 6.38, "highest_NQR_line_MHz": 1.72}, "O6": {"Vzz_1e21_V_per_m2": 11.8, "asymmetry": 0.08, "isotope": "17O", "quadrupole_coupling_size_MHz": 7.32, "highest_NQR_line_MHz": 2.19}, "N1": {"Vzz_1e21_V_per_m2": 2.99, "asymmetry": 0.8, "Vzz_axis": "at 89° to the line to its nearest atom, an H", "isotope": "14N", "quadrupole_coupling_size_MHz": 1.48, "highest_NQR_line_MHz": 1.4}, "N2": {"Vzz_1e21_V_per_m2": -3.33, "asymmetry": 0.69, "Vzz_axis": "at 90° to the line to its nearest atom, an H", "isotope": "14N", "quadrupole_coupling_size_MHz": 1.64, "highest_NQR_line_MHz": 1.52}}}, "ground_state": {"method": "r²SCAN+rVV10", "program": "dft", "energy_above_hull_meV_per_atom": 189, "magnetic_order": "none"}, "notes_on_the_results": {"notes": ["By Löwdin's projections, N1's p orbital along the axis of Vzz holds 1.18 electrons, and the two across it 1.39 each on average; N2's p orbital along the axis of Vzz holds 1.44 electrons, and the two across it 1.25 each on average. These counts move charge from anions to cations, so they compare only between sites with like neighbours, and to about 0.03 electron. In our tests such counts followed large changes of a gradient, but not always those of about 10%.", "Where the asymmetry is near 1, Vzz's sign and axis say little."]}, "run_times": {"this_property": ["r²SCAN+rVV10 single point with electric field gradients (50 atoms, 90 k-points): 22 s on 16 vCPUs (Intel Xeon).", "r²SCAN+rVV10 single point (50 atoms, 90 k-points): 42 s on 16 vCPUs (Intel Xeon).", "Together these used 17 vCPU-minutes."]}}